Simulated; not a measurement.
{"material": "amorphous SiSnO₄ on 4H-SiC", "family": "amorphous insulators on GaN and silicon carbide", "design": {"channel": "4H-SiC", "host": "Si", "guest": "Sn", "share": 0.5, "nitrogen": 0}, "what": "one cell of amorphous SiSnO₄", "formula": "Sn19O76Si19", "method": "Quenched from the melt with the learned potential PET-MAD, which also gave the vibrations, and relaxed with its cell in r²SCAN (our DFT code). The gap with vibrations is from one snapshot, so its difference from the gap at rest is noisy. A gap is at Γ. It passes over one filled level for every 20 anions, and up to as many empty ones that are spread over fewer than ten atoms. The optical permittivity is from r²SCAN in VASP.", "check_against_measurements": {"summary": "Barriers for holes were compared with 18 photoemission values from three groups, mostly of simple oxides on GaN. A change of insulator within one group's values was 0.63 eV off, against 1.03 eV for predicting no change, but among the metal oxides alone it was hardly better than predicting no change. Barriers for electrons failed the same check (1.6 eV off, no better than no change), and oxynitrides, the interface's own dipole and the other properties are unchecked.", "properties": {"barrier for holes": {"bar": "missed, with an error in a change of 0.63 eV, where 0.5 was allowed and predicting no change gives 1.03", "least_change_taken_as_resolved": "0.65 eV"}}, "failed": {"barrier for electrons": "an error in a change of 1.63 eV, against a bar of 0.50 and 1.60 for predicting no change"}}, "known_limit": "Against 12 measured cases on GaN and SiC, ten of this method's conduction edges were within about 0.8 eV, as often high as low. MgO's was about 3 eV too low, and that of an oxide of Al and Ti 1.5 eV too high. So a change in the barrier for electrons between insulators was no better than predicting none.", "caveats": ["By our own rule, a cell is partly crystallised if its cations' strongest Bragg peak is over half a perfect crystal's. Glassy ones have 0.15 to 0.4 of it, and some lie between.", "The hybrid's gaps of these glasses can miss those of real films by about 2 eV either way. Silica's is 9.9 eV against a measured 8.9 (Afanas'ev and Stesmans, 2000), and MgO's barriers on GaN are 2.3 eV for holes and 0.1 for electrons, against a measured 1.2 and 2.8 (Supardan and colleagues, 2019)."], "quench_ps": 13.8, "partly_crystallised": false, "density_g_cm3": 3.728, "optical_permittivity_zz": 2.643, "gap_ev": {"r2scan": 2.896, "hse06": 4.041, "dielectric_dependent_pbe0": 6.111, "dielectric_dependent_pbe0_with_vibrations": 5.601}, "cations": {"Si": {"anions_around": 4.0, "median_bond_angstrom": 1.622}, "Sn": {"anions_around": 5.158, "median_bond_angstrom": 2.009}}, "largest_force_left_ev_angstrom": 0.04, "structure_from_learned_potential": {"lattice_angstrom": [[12.137, 0.0, 0.0], [0.0, 12.137, 0.0], [0.0, 0.0, 12.137]], "sites_fractional": [["O", 0.8928, 0.654, 0.6278], ["Si", 0.2261, 0.7106, 0.2587], ["O", 0.5687, 0.2587, 0.1906], ["O", 0.6702, 0.4484, 0.1887], ["Si", 0.7677, 0.4439, 0.0955], ["O", 0.3509, 0.0384, 0.3147], ["O", 0.6769, 0.043, 0.5958], ["O", 0.5863, 0.3623, 0.3733], ["Sn", 0.3069, 0.7414, 0.0056], ["O", 0.3873, 0.3016, 0.7442], ["O", 0.3253, 0.7624, 0.1812], ["Si", 0.6634, 0.5449, 0.5669], ["O", 0.219, 0.3418, 0.6058], ["Sn", 0.3417, 0.0033, 0.6731], ["O", 0.9425, 0.0388, 0.3031], ["O", 0.4961, 0.8843, 0.3557], ["Si", 0.8454, 0.9034, 0.0669], ["Sn", 0.061, 0.6848, 0.6686], ["O", 0.47, 0.0813, 0.9213], ["Sn", 0.5532, 0.7467, 0.4269], ["O", 0.4624, 0.3008, 0.9632], ["O", 0.0807, 0.532, 0.6001], ["O", 0.4497, 0.4486, 0.2215], ["O", 0.7914, 0.5704, 0.0657], ["O", 0.0322, 0.7861, 0.5353], ["Sn", 0.0215, 0.346, 0.0786], ["O", 0.1659, 0.8591, 0.0095], ["O", 0.3032, 0.7656, 0.8413], ["Sn", 0.1836, 0.8553, 0.5075], ["O", 0.0605, 0.0366, 0.8451], ["O", 0.1284, 0.1503, 0.293], ["Sn", 0.9138, 0.4952, 0.5589], ["O", 0.7675, 0.9557, 0.1654], ["O", 0.9463, 0.3738, 0.6649], ["O", 0.1103, 0.9776, 0.4306], ["O", 0.924, 0.5781, 0.4189], ["O", 0.5613, 0.664, 0.2849], ["Si", 0.4219, 0.7646, 0.7731], ["Sn", 0.9575, 0.1085, 0.9391], ["O", 0.0428, 0.1878, 0.0544], ["O", 0.8672, 0.2367, 0.9017], ["Sn", 0.0871, 0.4193, 0.7272], ["Sn", 0.8838, 0.7284, 0.4697], ["O", 0.7235, 0.1685, 0.0474], ["Si", 0.2654, 0.2629, 0.7089], ["Si", 0.7393, 0.2516, 0.9433], ["O", 0.2167, 0.7611, 0.377], ["O", 0.1382, 0.9627, 0.2084], ["O", 0.9736, 0.6526, 0.9824], ["O", 0.2578, 0.14, 0.6648], ["O", 0.7248, 0.3779, 0.987], ["Si", 0.5383, 0.3514, 0.497], ["O", 0.1382, 0.4064, 0.1677], ["O", 0.1938, 0.9226, 0.666], ["Sn", 0.6667, 0.0974, 0.1806], ["Si", 0.5679, 0.1173, 0.5755], ["O", 0.8547, 0.7953, 0.3234], ["O", 0.8012, 0.7835, 0.0351], ["O", 0.8512, 0.9895, 0.9671], ["Si", 0.0965, 0.8586, 0.1255], ["Si", 0.3693, 0.0005, 0.9587], ["O", 0.3968, 0.8832, 0.0065], ["Si", 0.7016, 0.9106, 0.5943], ["Sn", 0.4987, 0.2159, 0.825], ["O", 0.1893, 0.6212, 0.9972], ["O", 0.4949, 0.0737, 0.4736], ["O", 0.4104, 0.6906, 0.4747], ["O", 0.0907, 0.5701, 0.8041], ["O", 0.707, 0.0743, 0.3359], ["O", 0.7376, 0.8615, 0.7133], ["O", 0.3107, 0.0855, 0.0534], ["O", 0.2309, 0.3923, 0.3931], ["Sn", 0.8126, 0.95, 0.3387], ["Si", 0.5707, 0.3812, 0.2442], ["O", 0.3146, 0.5192, 0.5555], ["O", 0.0491, 0.7846, 0.7953], ["O", 0.5967, 0.8437, 0.5514], ["O", 0.7902, 0.6563, 0.8653], ["O", 0.5956, 0.2472, 0.5592], ["Sn", 0.1506, 0.9031, 0.8287], ["O", 0.6586, 0.2274, 0.8393], ["Si", 0.2943, 0.3987, 0.5083], ["Si", 0.4229, 0.9805, 0.4082], ["O", 0.3298, 0.2527, 0.1879], ["Si", 0.8403, 0.665, 0.9865], ["O", 0.6809, 0.6476, 0.4786], ["Si", 0.078, 0.5786, 0.9421], ["O", 0.5514, 0.4714, 0.5518], ["O", 0.3363, 0.9412, 0.5082], ["O", 0.5175, 0.0581, 0.1392], ["O", 0.8057, 0.893, 0.5059], ["Sn", 0.6782, 0.7239, 0.7751], ["O", 0.2792, 0.5811, 0.2531], ["O", 0.2267, 0.7143, 0.5989], ["Sn", 0.4405, 0.6265, 0.1918], ["O", 0.9699, 0.8875, 0.1117], ["O", 0.4135, 0.6597, 0.6899], ["O", 0.0447, 0.4475, 0.9548], ["O", 0.8775, 0.382, 0.1416], ["Sn", 0.2551, 0.1023, 0.2069], ["O", 0.4248, 0.6288, 0.0341], ["O", 0.7584, 0.4542, 0.5508], ["Si", 0.3431, 0.6458, 0.5782], ["O", 0.534, 0.7468, 0.8443], ["O", 0.4067, 0.3281, 0.4935], ["Si", 0.0717, 0.0311, 0.3189], ["O", 0.4365, 0.8803, 0.7106], ["O", 0.6529, 0.5948, 0.6881], ["O", 0.2885, 0.9983, 0.8497], ["Sn", 0.4543, 0.1964, 0.0812], ["O", 0.1718, 0.3015, 0.7994], ["O", 0.1149, 0.7426, 0.1892], ["Sn", 0.278, 0.4069, 0.2415], ["O", 0.4887, 0.106, 0.687]]}, "structure_after_r2scan": {"lattice_angstrom": [[12.182, 0.246, 0.1], [0.246, 12.035, -0.082], [0.1, -0.082, 12.173]], "sites_fractional": [["O", 0.8962, 0.6615, 0.626], ["Si", 0.2215, 0.7135, 0.2589], ["O", 0.5668, 0.2593, 0.1856], ["O", 0.6638, 0.4507, 0.1879], ["Si", 0.7621, 0.4467, 0.0943], ["O", 0.3488, 0.0457, 0.3195], ["O", 0.6765, 0.0383, 0.5945], ["O", 0.5879, 0.357, 0.3706], ["Sn", 0.3071, 0.7383, 0.0044], ["O", 0.3875, 0.3019, 0.7458], ["O", 0.3212, 0.7622, 0.1816], ["Si", 0.6666, 0.5379, 0.5589], ["O", 0.2219, 0.3434, 0.6068], ["Sn", 0.3444, 0.0006, 0.6754], ["O", 0.9392, 0.0475, 0.312], ["O", 0.4933, 0.8827, 0.3521], ["Si", 0.8462, 0.9056, 0.0633], ["Sn", 0.0634, 0.687, 0.6704], ["O", 0.4676, 0.0766, 0.9219], ["Sn", 0.5481, 0.7438, 0.4245], ["O", 0.4504, 0.2978, 0.9666], ["O", 0.0837, 0.5338, 0.5983], ["O", 0.4454, 0.4473, 0.2247], ["O", 0.7868, 0.5728, 0.0643], ["O", 0.0361, 0.7951, 0.5421], ["Sn", 0.0202, 0.3489, 0.0834], ["O", 0.1682, 0.8603, 0.0109], ["O", 0.308, 0.7611, 0.8406], ["Sn", 0.1855, 0.8602, 0.5109], ["O", 0.0608, 0.0397, 0.8489], ["O", 0.1224, 0.1559, 0.2953], ["Sn", 0.9164, 0.5016, 0.556], ["O", 0.7703, 0.9596, 0.165], ["O", 0.946, 0.3819, 0.6653], ["O", 0.1108, 0.9839, 0.4333], ["O", 0.9346, 0.5837, 0.417], ["O", 0.5566, 0.6604, 0.2812], ["Si", 0.4271, 0.7589, 0.7726], ["Sn", 0.9513, 0.1095, 0.9426], ["O", 0.0352, 0.1881, 0.057], ["O", 0.8616, 0.2361, 0.8938], ["Sn", 0.0865, 0.4208, 0.7235], ["Sn", 0.9004, 0.7379, 0.4668], ["O", 0.7321, 0.1717, 0.0503], ["Si", 0.268, 0.2646, 0.7098], ["Si", 0.7361, 0.2532, 0.9436], ["O", 0.2109, 0.7639, 0.378], ["O", 0.1354, 0.9659, 0.2106], ["O", 0.9735, 0.6516, 0.9862], ["O", 0.2631, 0.1412, 0.6637], ["O", 0.7186, 0.3814, 0.9868], ["Si", 0.5397, 0.347, 0.4945], ["O", 0.1307, 0.4039, 0.1789], ["O", 0.1966, 0.9259, 0.6692], ["Sn", 0.6666, 0.1026, 0.1801], ["Si", 0.5661, 0.1137, 0.5763], ["O", 0.8811, 0.8041, 0.3193], ["O", 0.8017, 0.7858, 0.0358], ["O", 0.8491, 0.9884, 0.9615], ["Si", 0.096, 0.8632, 0.1259], ["Si", 0.369, 0.9968, 0.9596], ["O", 0.3978, 0.8775, 0.005], ["Si", 0.6978, 0.9039, 0.5913], ["Sn", 0.495, 0.212, 0.8289], ["O", 0.1905, 0.6212, 0.995], ["O", 0.4925, 0.0717, 0.4764], ["O", 0.4056, 0.6904, 0.4708], ["O", 0.09, 0.5688, 0.8059], ["O", 0.7016, 0.0766, 0.3357], ["O", 0.7333, 0.8528, 0.7082], ["O", 0.3101, 0.0824, 0.0582], ["O", 0.2302, 0.3944, 0.3966], ["Sn", 0.8141, 0.9538, 0.3365], ["Si", 0.5682, 0.3813, 0.2436], ["O", 0.3181, 0.5181, 0.5573], ["O", 0.0542, 0.7868, 0.7984], ["O", 0.593, 0.8441, 0.5459], ["O", 0.7972, 0.655, 0.8639], ["O", 0.5955, 0.2422, 0.5583], ["Sn", 0.1532, 0.9042, 0.8308], ["O", 0.6524, 0.225, 0.8457], ["Si", 0.2958, 0.3985, 0.5089], ["Si", 0.4213, 0.9821, 0.4092], ["O", 0.3254, 0.253, 0.1913], ["Si", 0.8405, 0.6644, 0.9868], ["O", 0.6707, 0.6413, 0.4741], ["Si", 0.0805, 0.5771, 0.9439], ["O", 0.5563, 0.4655, 0.5522], ["O", 0.3371, 0.9408, 0.5097], ["O", 0.5221, 0.0564, 0.1382], ["O", 0.8021, 0.8866, 0.5012], ["Sn", 0.6839, 0.7139, 0.7704], ["O", 0.2738, 0.5817, 0.2521], ["O", 0.2275, 0.7156, 0.6016], ["Sn", 0.4376, 0.6241, 0.1912], ["O", 0.9707, 0.8954, 0.1069], ["O", 0.4202, 0.6575, 0.6838], ["O", 0.0511, 0.446, 0.96], ["O", 0.8718, 0.383, 0.1404], ["Sn", 0.2514, 0.1038, 0.2108], ["O", 0.4244, 0.6216, 0.0343], ["O", 0.768, 0.4513, 0.5318], ["Si", 0.3447, 0.6453, 0.5773], ["O", 0.5387, 0.7353, 0.8414], ["O", 0.4091, 0.3258, 0.4909], ["Si", 0.0684, 0.0371, 0.3233], ["O", 0.441, 0.877, 0.7148], ["O", 0.6688, 0.5821, 0.6838], ["O", 0.2886, 0.9977, 0.8521], ["Sn", 0.4494, 0.1931, 0.0833], ["O", 0.1717, 0.3043, 0.799], ["O", 0.1118, 0.7465, 0.1896], ["Sn", 0.2727, 0.4097, 0.2443], ["O", 0.4895, 0.1026, 0.6896]]}, "run_times": ["r²SCAN and HSE06 on the channel's crystal in our DFT code (8 atoms): 8 s on 16 vCPUs (Intel Xeon).", "melt, quench and vibrations of the glass with PET-MAD, 6 runs (114 atoms): 2,376 to 2,597 s each on 4 vCPUs (AMD EPYC).", "r²SCAN relaxation of the glass in our DFT code, 6 runs (114 atoms): 171 to 1,532 s each on 16 vCPUs (AMD EPYC, Intel Xeon).", "levels of the glass in our DFT code, once with HSE06 and twice with dielectric-dependent PBE0, 6 runs (114 atoms): 334 to 746 s each on 16 vCPUs (AMD EPYC, Intel Xeon).", "melt and quench of the insulator on the channel with PET-MAD, 10 runs (288 atoms): 1,012 to 2,187 s each on 16 vCPUs (AMD EPYC, Intel Xeon).", "r²SCAN relaxation of the stack in our DFT code, 10 runs (384 atoms): 265 to 891 s each on 16 vCPUs (AMD EPYC, Intel Xeon)."]}